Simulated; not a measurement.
{"formula": "TmNiGa2", "space_group": "Cmcm", "property": "relaxed structure and formation energy", "method": {"name": "r²SCAN", "program": "our DFT code", "known_error": "On compounds of trivalent lanthanides with 4f in the core in our tests, it missed measured volumes by 1.5% and five formation enthalpies by 0.1 eV per atom on average. Its competing phases and elements may have used one too. Put on one zero, their energies agreed within 0.13 meV per atom in nine of ten, but about one magnetic run in fifty ended in another state."}, "notes": ["A learned potential took the relaxation's first steps, and DFT finished it. No distortion of lower symmetry was looked for, except any that an order of spins or orbitals brings, so the crystal may be unstable against one.", "The hull is built from a list of measured and predicted phases of these elements, in the same method. Most of those were relaxed by a learned potential and then loosely by DFT, which in a few left the potential's cell as it was.", "The states at the Fermi level are averaged over about 0.1 eV.", "Tm is calculated as trivalent, with its 4f electrons held in the core, so their moment and levels are left out. Its PAW file is pslibrary's, regenerated with an added f projector that was set by agreement with VASP.", "Holding 4f in the core leaves false steps in formation energy from one lanthanide to the next. The energy above the hull mostly cancels these steps. A frozen 4f shell overstates the lanthanides' contraction. In our r²SCAN tests against measured cells, insulators' volumes were typically 2% too large with Pr or Nd and 1 to 2% too small with Dy to Tm, against 0.5% too large with Y, La or Lu."], "caution": "Some of these results are doubtful; see the notes after them.", "structure": {"cell": {"a": 4.073, "b": 9.854, "c": 6.556}, "sites": [["Tm", "4c", 0, 0.0734, 0.25], ["Ni", "4c", 0, 0.7908, 0.25], ["Ga", "8f", 0, 0.3575, 0.0536]], "relaxed_in": "r²SCAN", "before_relaxation": {"source": "a calculated one from the Materials Project", "space_group": "Cmcm", "cell": {"a": 4.074, "b": 9.845, "c": 6.558}, "sites": [["Tm", "4c", 0, 0.0735, 0.25], ["Ni", "4c", 0, 0.7904, 0.25], ["Ga", "8f", 0, 0.3578, 0.0539]]}}, "values": {"formation_energy_eV_per_atom": -0.713, "energy_above_hull_meV_per_atom": 0, "band_gap_eV": 0.0, "states_at_fermi_level_per_eV_per_atom": 0.35, "unenhanced_sommerfeld_coefficient_mJ_per_K2_per_mol_of_atoms": 0.81, "density_g_per_cm3": 9.27, "volume_Å3_per_atom": 16.44, "magnetic_order_without_4f_moments": "none", "dimensions_of_bonding": 3, "is_polar": false, "nearest_neighbours_Å": {"Ni–Ga": 2.47, "Tm–Ni": 2.78}, "neighbours": {"Tm": "3 Ni (1 at 2.78 and 2 at 2.96 Å), 10 Ga (4 at 2.93, 2 at 3.08 and 4 at 3.21 Å) and 2 Tm at 3.58 Å [2 more Ni at 3.54 Å]", "Ni": "6 Ga (2 at 2.47 and 4 at 2.50 Å) and 3 Tm (1 at 2.78 and 2 at 2.96 Å)", "Ga": "3 Ni (1 at 2.47 and 2 at 2.50 Å), 4 Ga (1 at 2.57, 1 at 2.90 and 2 at 3.02 Å) and 5 Tm (2 at 2.93, 1 at 3.08 and 2 at 3.21 Å)"}, "shortest_distances_of_other_pairs_Å": {"Ni–Ni": 3.94}, "lowest_mixture_of_other_formulas": [{"formula": "Tm2Ni3Ga5", "space_group": "Ibam", "share_of_atoms": 0.455, "formation_energy_eV_per_atom": -0.642, "structure_is_from": "Alexandria"}, {"formula": "Tm3NiGa5", "space_group": "P-62m", "share_of_atoms": 0.409, "formation_energy_eV_per_atom": -0.751, "structure_is_from": "the Materials Project"}, {"formula": "TmNi3Ga2", "space_group": "P-62m", "share_of_atoms": 0.136, "formation_energy_eV_per_atom": -0.584, "structure_is_by_analogy": true}], "energy_above_that_mixture_meV_per_atom": -34}, "notes_on_the_results": {"notes": ["The formation energy is relative to hcp Tm (taken without spin, though weak 5d moments would lower it by about 25 meV per atom), ferromagnetic fcc Ni and α-Ga.", "Learned potentials relaxed some other structures of this formula and put them higher, and DFT didn't calculate them, so one may still be lower. The nearest is in space group Cmmm, and is estimated to lie about 25 meV per atom higher.", "The relaxed crystal is itself among the listed phases, one from the Materials Project, and the Materials Project or the COD lists a sample in its space group.", "No lower state came from starting with parallel spins."]}, "run_times": {"relaxation_and_ground_state": ["The learned potential PET-OMat, first guess at the structure, which DFT may not use (8 atoms): 7 s on 4 vCPUs (AMD EPYC).", "Our DFT code, r²SCAN single point, 5 runs (8 atoms): from 8 s (240 k-points, light settings) to 25 s (750 k-points) on 4 vCPUs (AMD EPYC), summing to 70 s.", "Our DFT code, r²SCAN relaxation, 2 runs (8 atoms): 10 s (288 k-points, 6 steps) and 14 s (750 k-points, 5 steps) on 16 vCPUs (AMD EPYC).", "Our DFT code, r²SCAN single point with band energies (8 atoms, 320 k-points, bands at 301 k-points): 12 s on 16 vCPUs (AMD EPYC).", "Together these used 15 vCPU-minutes."]}}